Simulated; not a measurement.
{"formula": "Rh4IrGa5", "space_group": "P4/mmm", "property": "relaxed structure and formation energy", "method": {"name": "r²SCAN", "program": "dft", "known_error": "On alloys and other crystals with few anions or none in our tests, it missed measured formation enthalpies by 0.05 eV per atom and volumes by 1.5% on average. Its competing phases and elements may have used any of our builds. Put on one zero, their energies agreed within 0.13 meV per atom in nine of ten, but about one magnetic run in fifty ended in another state."}, "notes": ["A learned potential took the relaxation's first steps, and DFT finished it. No distortion of lower symmetry was looked for, except any that an order of spins or orbitals brings, so the crystal may be unstable against one.", "The values with spin–orbit coupling rest on a further run, with no atom moved. All the others leave it out.", "The hull is built from a list of measured and predicted phases of these elements, in the same method. Most of those were relaxed by a learned potential and then loosely by DFT, which in a few left the potential's cell as it was.", "In our tests the cohesive energies of 22 transition metals missed by 0.4 eV per atom on average, and a compound carries its elements' errors in proportion.", "The states at the Fermi level are averaged over about 0.1 eV.", "A label such as Rh1 counts that element's sites, in the structure's order.", "The formation energy is relative to fcc Rh, fcc Ir and α-Ga.", "Our list of phases has no other structure of this formula, so none was compared."], "values": {"formation_energy_eV_per_atom": -0.67, "energy_above_hull_meV_per_atom": 1, "cohesive_energy_eV_per_atom": 4.98, "band_gap_eV": 0.0, "states_at_fermi_level_per_eV_per_atom": 0.31, "unenhanced_sommerfeld_coefficient_mJ_per_K2_per_mol_of_atoms": 0.74, "density_g_per_cm3": 11.63, "volume_Å3_per_atom": 13.6, "magnetic_order": "none", "formation_energy_with_spin_orbit_eV_per_atom": -0.662, "band_gap_with_spin_orbit_eV": 0.0, "states_at_fermi_level_with_spin_orbit_per_eV_per_atom": 0.31, "dimensions_of_bonding": 3, "is_polar": false, "nearest_neighbours_Å": {"Rh–Ga": 2.59, "Ir–Ga": 2.62}, "neighbours": {"Rh1": "8 Ga (4 at 2.59 and 4 at 2.60 Å), 5 Rh (1 at 3.00 and 4 at 3.01 Å) and 1 Ir at 3.02 Å", "Rh2": "8 Ga at 2.60 Å and 6 Rh (2 at 3.00 and 4 at 3.01 Å)", "Ir": "8 Ga at 2.62 Å, 4 Ir at 3.01 Å and 2 Rh at 3.02 Å", "Ga1": "8 Rh at 2.60 Å and 6 Ga (2 at 3.00 and 4 at 3.01 Å)", "Ga2": "4 Rh at 2.59 Å, 4 Ir at 2.62 Å and 6 Ga (1 at 2.99, 4 at 3.01 and 1 at 3.07 Å)", "Ga3": "8 Rh at 2.60 Å and 6 Ga (1 at 2.99, 1 at 3.00 and 4 at 3.01 Å)"}, "lowest_mixture_of_other_formulas": [{"formula": "RhGa", "space_group": "Pm-3m", "share_of_atoms": 0.6, "formation_energy_eV_per_atom": -0.727, "structure_is_from": "the Materials Project"}, {"formula": "RhIrGa2", "space_group": "Fm-3m", "share_of_atoms": 0.4, "formation_energy_eV_per_atom": -0.586, "structure_is_from": "the Materials Project"}], "energy_above_that_mixture_meV_per_atom": 1}, "structure": {"cell": {"a": 3.007, "c": 15.04}, "sites": [["Rh", "2g", 0, 0, 0.2009], ["Rh", "2g", 0, 0, 0.4003], ["Ir", "1a", 0, 0, 0], ["Ga", "1d", 0.5, 0.5, 0.5], ["Ga", "2h", 0.5, 0.5, 0.102], ["Ga", "2h", 0.5, 0.5, 0.3008]], "relaxed_in": "r²SCAN", "before_relaxation": {"source": "a calculated one from the Alexandria database", "space_group": "P4/mmm", "cell": {"a": 3.042, "c": 15.212}, "sites": [["Rh", "2g", 0, 0, 0.2007], ["Rh", "2g", 0, 0, 0.4003], ["Ir", "1a", 0, 0, 0], ["Ga", "1d", 0.5, 0.5, 0.5], ["Ga", "2h", 0.5, 0.5, 0.1017], ["Ga", "2h", 0.5, 0.5, 0.3007]]}}, "notes_on_the_results": {"notes": ["The relaxed crystal is itself among the listed phases, one from Alexandria.", "No lower state came from starting with parallel spins."]}, "run_times": {"relaxation_and_ground_state": ["The learned potential PET-MAD, first guess at the structure, which DFT may not use (10 atoms): 14 s on 4 vCPUs (AMD EPYC).", "r²SCAN single point, 5 runs (10 atoms): from 8 s (256 k-points, light settings) to 16 s (256 k-points, spin-polarised, light settings) on 4 vCPUs (AMD EPYC), summing to 68 s.", "r²SCAN relaxation (10 atoms, 288 k-points, 5 steps): 17 s on 4 vCPUs (AMD EPYC).", "r²SCAN relaxation (10 atoms, 676 k-points, 4 steps): 11 s on 16 vCPUs (AMD EPYC).", "r²SCAN single point with band energies (10 atoms, 324 k-points, bands at 169 k-points): 11 s on 16 vCPUs (AMD EPYC).", "r²SCAN single point with density of states (10 atoms, 162 k-points, 1,296-point k-mesh for the density of states): 20 s on 4 vCPUs (AMD EPYC).", "r²SCAN+SOC single point with density of states (10 atoms, 162 k-points, 1,296-point k-mesh for the density of states): 20 s on 16 vCPUs (AMD EPYC).", "Together these used 19 vCPU-minutes."]}}